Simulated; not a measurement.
{"formula": "Ba3Fe2WO9", "space_group": "P-3m1", "property": "relaxed structure and formation energy", "method": {"name": "r²SCAN+U (U = 2.5 eV on Fe and 3 eV on W)", "program": "dft", "known_error": "On oxides and halides with a U in our tests, it missed measured formation enthalpies by 0.03 eV per atom and volumes by 1% on average. Its competing phases and elements may have used any of our builds. Put on one zero, their energies agreed within 0.13 meV per atom in nine of ten, but about one magnetic run in fifty ended in another state."}, "notes": ["A learned potential took the relaxation's first steps, and DFT finished it. No distortion of lower symmetry was looked for, except any that an order of spins or orbitals brings, so the crystal may be unstable against one.", "The values with spin–orbit coupling rest on a further run, with no atom moved and the spins started along c. All the others leave it out.", "The hull is built from a list of measured and predicted phases of these elements, in the same method. Most of those were relaxed by a learned potential and then loosely by DFT, which in a few left the potential's cell as it was.", "The energies of the metals with a U, and of O₂, F₂ and Cl₂, each have a shift that is fitted to measured formation enthalpies.", "A label such as Ba1 counts that element's sites, in the structure's order.", "The formation energy is relative to bcc Ba, Fe's fitted energy, W's fitted energy and O₂'s fitted energy.", "The formation energy isn't corrected for spin–orbit coupling.", "In our tests on oxides, the gap in r²SCAN with a U missed measured ones by 0.5 eV on average, and was about as often too wide as too narrow.", "r²SCAN+U can choose the wrong magnetic order, or give one to a crystal that really has none."], "structure": {"cell": {"a": 5.712, "c": 7.024}, "sites": [["Ba", "1a", 0, 0, 0], ["Ba", "2d", "1/3", "2/3", 0.3281], ["Fe", "2d", "1/3", "2/3", 0.8524], ["W", "1b", 0, 0, 0.5], ["O", "3e", 0.5, 0, 0], ["O", "6i", 0.1598, 0.8402, 0.6579]], "relaxed_in": "r²SCAN+U (U = 2.5 eV on Fe and 3 eV on W)", "before_relaxation": {"source": "a calculated one from the Alexandria database", "space_group": "P-3m1", "cell": {"a": 5.789, "c": 7.119}, "sites": [["Ba", "1a", 0, 0, 0], ["Ba", "2d", "1/3", "2/3", 0.3234], ["Fe", "2d", "1/3", "2/3", 0.8487], ["W", "1b", 0, 0, 0.5], ["O", "3e", 0.5, 0, 0], ["O", "6i", 0.1606, 0.8394, 0.6586]]}}, "values": {"formation_energy_eV_per_atom": -2.597, "energy_above_hull_meV_per_atom": 0, "band_gap_eV": 2.8, "gap_is_direct": false, "least_direct_gap_eV": 2.86, "density_g_per_cm3": 7.12, "volume_Å3_per_atom": 13.23, "magnetic_order": "antiferromagnetic", "kind_of_order_is_decided_in_this_method": true, "net_moment_μB_per_formula_unit": 0.0, "band_gap_with_spin_orbit_eV": 2.75, "dimensions_of_bonding": 3, "is_polar": false, "nearest_neighbours_Å": {"W–O": 1.93, "Fe–O": 1.95, "Ba–O": 2.83}, "neighbours": {"Ba1": "12 O (6 at 2.86 and 6 at 2.88 Å) [BaO₁₂ cuboctahedron]", "Ba2": "12 O (3 at 2.83, 6 at 2.86 and 3 at 2.88 Å) [BaO₁₂ cuboctahedron]", "Fe": "6 O (3 at 1.95 and 3 at 2.19 Å) [FeO₆ octahedron, uneven bonds, angles 85 to 94°]", "W": "6 O at 1.93 Å [WO₆ octahedron]", "O1": "2 Fe at 1.95 Å (180° apart) and 4 Ba (2 at 2.83 and 2 at 2.86 Å)", "O2": "1 W at 1.93 Å, 1 Fe at 2.19 Å (W–O–Fe 177°) and 4 Ba (2 at 2.86 and 2 at 2.88 Å)"}, "shortest_distances_of_other_pairs_Å": {"Ba–Fe": 3.34, "Ba–W": 3.51, "Fe–Fe": 3.9}, "lowest_mixture_of_other_formulas": [{"formula": "Ba2WO5", "space_group": "Pnma", "share_of_atoms": 0.533, "formation_energy_eV_per_atom": -2.924, "structure_is_from": "the Materials Project"}, {"formula": "BaFe2O4", "space_group": "Cmc2_1", "share_of_atoms": 0.467, "formation_energy_eV_per_atom": -2.172, "structure_is_from": "the Materials Project"}], "energy_above_that_mixture_meV_per_atom": -24}, "notes_on_the_results": {"notes": ["Through its 12 O, Ba1 shares faces with 6 Ba, 6 Fe and 2 W, and corners with 12 Ba. Through its 12 O, Ba2 shares faces with 6 Ba, 5 Fe and 3 W, and corners with 12 Ba. Through its 6 O, Fe shares faces with 8 Ba, and corners with 3 Fe (Fe–O–Fe 180°) and 3 W. Through its 6 O, W shares faces with 8 Ba, and corners with 6 Fe.", "Another structure of this formula, one from the Materials Project in space group P6_3mc, lies 8 meV per atom above the crystal.", "Occupations of the d shells' natural orbitals, out of 1 for each spin, with U = 2.5 eV on Fe and 3 eV on W: Fe, majority 1.00 × 3, 0.99 × 2 and minority 0.26 × 2, 0.11 × 3; W, 0.39 × 2, 0.35 × 3 in both spins.", "The band gap is indirect, from A to Γ. The least direct gap lies at A."]}, "run_times": {"relaxation_and_ground_state": ["The learned potential PET-OMat, first guess at the structure, which DFT may not use (15 atoms): 8 s on 4 vCPUs (Intel Xeon).", "r²SCAN+U single point, 9 runs (spin-polarised): from 10 s (15 atoms, 36 k-points, light settings) to 27 s (30 atoms, 24 k-points, light settings) on 4 vCPUs (AMD EPYC), summing to 2.8 min.", "r²SCAN+U single point, 4 runs (spin-polarised): from 11 s (30 atoms, 24 k-points, light settings) to 16 s (15 atoms, 243 k-points) on 16 vCPUs (AMD EPYC), summing to 51 s.", "r²SCAN+U relaxation, 2 runs (15 atoms, 4×4×4 k-mesh, spin-polarised): 12 s (6 steps) and 18 s (7 steps) on 16 vCPUs (AMD EPYC).", "r²SCAN+U single point (15 atoms, 36 k-points, light settings): 10 s on 4 vCPUs (AMD EPYC).", "r²SCAN+U single point with band energies, 4 runs (15 atoms, 243 k-points, spin-polarised): from 16 s (bands at 18 k-points) to 25 s (bands at 39 k-points) on 16 vCPUs (AMD EPYC), summing to 75 s.", "r²SCAN+U single point with band energies (15 atoms, 36 k-points, bands at 10 k-points, spin-polarised): 20 s on 4 vCPUs (AMD EPYC).", "r²SCAN+U+SOC single point with band energies (15 atoms, 36 k-points, bands at 10 k-points): 18 s on 16 vCPUs (AMD EPYC).", "Together these used 60 vCPU-minutes."]}}